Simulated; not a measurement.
{"formula": "V2RhPt3", "space_group": "Pmm2", "property": "altermagnetism and spin splitting", "method": {"name": "r²SCAN", "program": "dft", "known_error": "Its classing of a given order agreed with a second analysis for all 137 antiferromagnets in our tests, so it is as sure as the calculated order and structure."}, "notes": ["The values leave out spin–orbit coupling."], "caution": "The crystal's structure or ground state is in some doubt; see the notes after the results.", "structure": {"cell": {"a": 2.717, "b": 3.75, "c": 8.398}, "sites": [["V", "1a", 0, 0, 0], ["V", "1d", 0.5, 0.5, 0.4886], ["Rh", "1a", 0, 0, 0.3376], ["Pt", "1a", 0, 0, 0.6542], ["Pt", "1d", 0.5, 0.5, 0.1636], ["Pt", "1d", 0.5, 0.5, 0.8382]], "relaxed_in": "r²SCAN", "starting_structure": "a calculated one from the Open Quantum Materials Database"}, "values": {"is_altermagnet": false, "largest_spin_moment_within_a_sphere_μB": 1.07}, "ground_state": {"method": "r²SCAN", "program": "dft", "energy_above_hull_meV_per_atom": 34, "magnetic_order": "antiferromagnetic"}, "notes_on_the_results": {"notes": ["In the calculated order, spins are opposed in all of the V1–V1 pairs at 2.72 Å and in all at 3.75 Å. An element's sites are numbered as they come in the structure. The real crystal's pattern can be another.", "It isn't an altermagnet, since a translation takes one spin's atoms to the other's, which makes the two spins' bands the same at every k-point. None of the orders that were searched is one.", "The remaining notes are on the crystal's structure and ground state.", "Only some starts reach its moments, and DFT often gives such a metal moments that the real one lacks, so this one's may not be real."]}}